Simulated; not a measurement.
{"material": "amorphous SiO₂/largely crystalline HfO₂ with an oxide layer of 50% Ag and 50% Tl", "family": "dipole layers between amorphous silica and largely crystalline hafnia", "design": {"dopant": "Ag", "codopant": "Tl", "share": 50}, "added_cations_1e14_per_cm2": {"Ag": 3.63, "Tl": 3.63}, "method": "Learned potentials made this structure. NEP89 quenched the two films, and PET-MAD relaxed them, and then, with every mass set to 25 u, melted the middle of the stack at 5000 K, held it at 3200 K for 4.5 ps, cooled it to 1400 K in 9 ps and then to 100 K, and relaxed it. r²SCAN at 500 eV (PAW, Γ point, dipole correction) then relaxed it for up to 12 steps, towards 0.12 eV/Å. Atoms tagged 0 stayed where the potentials put them, and those tagged 2 moved as one body. The undoped stacks' and crystalline oxides' values were calculated beforehand in the DFT code, with the same PAW files. A threshold shift is the vacuum step of a blank, which is the same stack with a layer of HfO₂, less this stack's.", "check_against_measurements": "This method missed its check: for six elements, differences between mean shifts were 0.32 V off, where 0.25 was allowed and predicting no change gives 0.44. That supports a large change's direction, and not its size. The other quantities are unchecked. No measured shift was compared for Ag. No measured shift was compared for Tl.", "limits": "There is no silicon channel, gate metal or fixed charge, and the layer was put at the interface by hand. The potentials have no explicit long-range electrostatics. PET-MAD's energies favour large dipoles more than r²SCAN's do, so it probably exaggerates differences between layers. The slab's free faces can set its gap. The melt's height is fixed by an assumed volume for each oxide, which the added thickness mostly repeats.", "note": "This is one small glass. Its step scatters from glass to glass by 0.6 to 1.2 V, depending on the layer, so only the mean of many is a prediction. A state's shares are as the DFT code divides it among the atoms, and another division would give other shares.", "zero_of_the_shifts": "The blank only adds HfO₂ to HfO₂, which should shift nothing, yet its vacuum step lies 0.26 ± 0.05 V from that of the stack with no layer, for an unknown cause. So the zero of these shifts is unsure by about that much, and those from the blank were mostly more negative than the measured ones.", "threshold_shift_of_all_cells_V": {"mean": -0.949, "standard_error": 0.081, "cells": 123, "mean_from_the_stack_with_no_layer": -0.672}, "r2SCAN": {"vacuum_step_hafnia_less_silica_eV": -0.539, "slab_gap_eV": 2.562, "highest_filled_state_shares": {"Si": 0.01, "O": 0.62, "Hf": 0.04, "Ag": 0.06, "Tl": 0.27}, "lowest_empty_state_shares": {"Si": 0.0, "O": 0.32, "Hf": 0.19, "Ag": 0.28, "Tl": 0.21}, "threshold_shift_V": -1.327, "largest_force_left_eV_per_angstrom": 0.118, "dopants": {"Ag": {"effective_coordination_number": 2.72, "oxygen_bond_angstrom": 2.324, "share_of_its_oxygens_on_Si": 0.88, "share_of_its_oxygens_on_Hf": 0.25}, "Tl": {"effective_coordination_number": 3.8, "oxygen_bond_angstrom": 2.638, "share_of_its_oxygens_on_Si": 0.47, "share_of_its_oxygens_on_Hf": 0.65}}, "Si_O_Si_bridges": 44, "oxygens_on_one_Si": 8, "O_O_bonds": 0}, "structure_from_the_learned_potentials": {"cell_angstrom": [10.5, 10.5, 29.0], "elements": "Si O O O O Si O Si O O O O O O O O Si O O O O Si Si O Si Si Si Si O O O O O O O O O Si O O O Si Si O O O Si O Si Si Si Si O O Si O O O O O O O Si Si O O Si Si O Si O O O O O O O Hf O O O O O O Hf Hf Hf Hf Hf Hf Hf O O Hf Hf Hf Hf Hf Hf Hf Hf Hf Hf O O O O O Hf O O O Hf O O Hf O O O O O O O O O O O O O Hf O O Hf O O O O O Hf O O O O O Ag Ag O O O Ag Ag Tl Tl O Tl Tl", "tags": "000001100110010111111111100010001000000110111110011101001001010011111110221112121112121112222121111112212212211121221112221222122211222211122112111111111111", "positions_angstrom": [[9.438, 1.567, 7.454], [3.667, 6.087, 7.614], [10.252, 8.343, 5.834], [7.912, 2.169, 7.607], [0.241, 3.894, 8.735], [0.673, 6.959, 11.652], [4.159, 10.149, 13.857], [0.986, 3.529, 7.362], [6.335, 0.138, 7.369], [6.662, 5.019, 11.275], [2.638, 2.006, 9.815], [3.45, 8.221, 9.137], [4.907, 9.695, 5.477], [0.568, 1.475, 11.297], [9.073, 8.654, 8.333], [10.391, 2.236, 13.624], [9.269, 3.369, 13.974], [5.288, 2.0, 13.75], [0.269, 5.448, 11.105], [3.901, 7.189, 13.957], [2.256, 6.909, 11.897], [5.125, 5.152, 10.784], [6.878, 1.764, 13.344], [9.901, 4.291, 15.107], [9.97, 4.882, 9.783], [6.342, 1.71, 7.724], [2.511, 9.424, 8.547], [1.383, 8.343, 6.037], [0.102, 7.556, 13.075], [2.467, 2.821, 7.484], [5.47, 8.047, 7.417], [5.261, 2.635, 6.908], [7.168, 2.494, 11.883], [9.355, 0.16, 6.674], [1.267, 4.969, 6.688], [10.402, 2.577, 6.598], [9.43, 6.233, 9.074], [3.481, 10.419, 5.889], [10.253, 1.352, 8.848], [1.689, 10.209, 9.659], [5.164, 6.336, 9.646], [2.72, 5.62, 6.367], [4.071, 1.081, 13.107], [8.762, 3.896, 10.228], [5.55, 1.586, 9.22], [4.27, 5.408, 12.116], [0.952, 1.271, 12.873], [7.583, 8.795, 6.089], [6.082, 9.27, 6.553], [4.256, 2.131, 10.166], [3.12, 6.105, 13.038], [9.214, 7.76, 9.659], [2.229, 6.995, 5.603], [9.561, 8.956, 14.964], [9.071, 9.065, 6.745], [2.196, 9.582, 5.318], [0.584, 10.214, 13.174], [1.453, 8.596, 7.643], [3.56, 4.339, 5.701], [7.986, 8.197, 10.602], [3.37, 10.364, 7.529], [0.118, 7.989, 10.514], [4.518, 7.212, 8.426], [3.714, 2.834, 6.388], [1.752, 8.703, 14.986], [8.79, 4.34, 12.763], [0.412, 8.846, 14.106], [7.817, 3.937, 11.529], [2.512, 1.598, 13.179], [1.155, 1.23, 9.818], [4.435, 1.164, 11.484], [3.457, 1.497, 5.458], [0.264, 9.855, 21.655], [3.768, 2.081, 21.863], [0.176, 8.238, 18.121], [2.144, 2.717, 15.963], [3.554, 8.824, 17.719], [7.267, 0.609, 23.244], [0.612, 3.783, 17.73], [7.262, 9.855, 21.657], [2.025, 0.727, 19.713], [9.22, 5.903, 19.725], [1.983, 3.362, 19.998], [5.514, 7.016, 23.675], [3.594, 4.707, 19.546], [3.766, 0.607, 23.242], [3.743, 10.196, 19.415], [7.384, 10.084, 19.596], [1.317, 4.446, 15.785], [2.015, 8.446, 22.139], [9.016, 3.199, 22.159], [9.013, 4.573, 23.628], [2.016, 1.759, 23.679], [7.423, 4.702, 19.668], [5.515, 8.446, 22.139], [2.092, 7.38, 18.237], [0.334, 10.054, 19.364], [3.742, 8.704, 15.166], [5.488, 7.768, 18.093], [0.223, 4.49, 19.546], [2.042, 2.098, 17.932], [7.264, 5.865, 23.254], [3.764, 5.866, 23.253], [3.756, 0.988, 17.79], [9.014, 7.014, 23.674], [5.514, 9.82, 23.606], [7.287, 0.237, 13.244], [2.013, 4.573, 23.628], [5.516, 3.198, 22.16], [5.391, 8.718, 19.914], [5.556, 3.875, 19.969], [0.698, 0.586, 17.631], [0.264, 5.865, 23.252], [6.791, 6.406, 18.858], [3.763, 4.606, 21.674], [0.266, 0.609, 23.242], [8.929, 8.615, 20.072], [2.091, 8.689, 19.937], [2.305, 5.087, 13.993], [0.264, 4.607, 21.673], [5.515, 4.574, 23.628], [7.265, 4.607, 21.673], [3.668, 3.629, 17.943], [0.265, 2.084, 21.864], [9.018, 9.818, 23.607], [2.014, 7.015, 23.673], [5.692, 0.694, 19.452], [3.765, 7.329, 21.858], [0.264, 7.328, 21.856], [9.015, 8.444, 22.14], [8.629, 5.762, 17.125], [9.031, 0.554, 19.254], [2.017, 3.198, 22.159], [9.016, 1.758, 23.681], [7.265, 7.328, 21.856], [7.267, 2.083, 21.865], [1.754, 5.876, 19.524], [4.071, 6.379, 18.526], [8.804, 7.343, 18.389], [5.518, 1.758, 23.682], [2.016, 9.82, 23.608], [8.964, 3.402, 20.002], [1.945, 6.157, 16.64], [3.76, 9.854, 21.654], [7.614, 3.888, 16.812], [9.37, 6.835, 15.468], [5.378, 7.961, 16.083], [7.85, 2.62, 14.413], [7.36, 8.835, 17.961], [6.62, 9.939, 10.209], [8.908, 9.961, 11.869], [4.605, 4.987, 15.891], [9.124, 0.615, 16.412], [4.575, 3.72, 10.215], [5.624, 2.238, 17.788], [7.142, 8.286, 13.917]]}, "structure_after_r2SCAN": {"cell_angstrom": [10.5, 10.5, 29.0], "elements": "Si O O O O Si O Si O O O O O O O O Si O O O O Si Si O Si Si Si Si O O O O O O O O O Si O O O Si Si O O O Si O Si Si Si Si O O Si O O O O O O O Si Si O O Si Si O Si O O O O O O O Hf O O O O O O Hf Hf Hf Hf Hf Hf Hf O O Hf Hf Hf Hf Hf Hf Hf Hf Hf Hf O O O O O Hf O O O Hf O O Hf O O O O O O O O O O O O O Hf O O Hf O O O O O Hf O O O O O Ag Ag O O O Ag Ag Tl Tl O Tl Tl", "tags": "000001100110010111111111100010001000000110111110011101001001010011111110221112121112121112222121111112212212211121221112221222122211222211122112111111111111", "positions_angstrom": [[9.438, 1.567, 7.454], [3.667, 6.087, 7.614], [10.252, 8.343, 5.834], [7.912, 2.169, 7.607], [0.241, 3.894, 8.735], [0.716, 6.954, 11.577], [4.04, 10.283, 13.864], [0.986, 3.529, 7.362], [6.335, 0.138, 7.369], [6.658, 5.005, 11.287], [2.644, 2.015, 9.75], [3.45, 8.221, 9.137], [4.907, 9.695, 5.477], [0.578, 1.594, 11.224], [9.073, 8.654, 8.333], [10.354, 2.028, 13.587], [9.208, 3.143, 13.892], [5.229, 2.095, 13.625], [0.254, 5.441, 11.095], [3.812, 7.395, 13.856], [2.316, 6.921, 11.68], [5.116, 5.174, 10.816], [6.76, 1.667, 13.134], [9.761, 4.016, 15.1], [9.957, 4.881, 9.773], [6.342, 1.71, 7.724], [2.511, 9.424, 8.547], [1.383, 8.343, 6.037], [0.279, 7.534, 13.052], [2.467, 2.821, 7.484], [5.47, 8.047, 7.417], [5.261, 2.635, 6.908], [7.093, 2.439, 11.711], [9.355, 0.16, 6.674], [1.267, 4.969, 6.688], [10.402, 2.577, 6.598], [9.43, 6.233, 9.074], [3.481, 10.419, 5.889], [10.253, 1.352, 8.848], [1.691, 10.216, 9.654], [5.156, 6.331, 9.649], [2.72, 5.62, 6.367], [4.011, 1.157, 13.033], [8.73, 3.902, 10.164], [5.535, 1.659, 9.195], [4.332, 5.512, 12.18], [1.002, 1.274, 12.75], [7.583, 8.795, 6.089], [6.082, 9.27, 6.553], [4.243, 2.156, 10.135], [3.093, 6.248, 12.963], [9.187, 7.751, 9.658], [2.229, 6.995, 5.603], [9.561, 9.255, 14.503], [9.071, 9.065, 6.745], [2.196, 9.582, 5.318], [0.91, 10.167, 12.908], [1.453, 8.596, 7.643], [3.56, 4.339, 5.701], [7.948, 8.113, 10.6], [3.37, 10.364, 7.529], [0.093, 7.995, 10.495], [4.518, 7.212, 8.426], [3.714, 2.834, 6.388], [1.699, 8.827, 15.03], [8.778, 4.17, 12.712], [0.538, 8.935, 13.934], [7.789, 3.879, 11.462], [2.505, 1.779, 13.092], [1.165, 1.245, 9.78], [4.389, 1.132, 11.417], [3.457, 1.497, 5.458], [0.41, 10.075, 21.452], [3.914, 2.301, 21.66], [0.342, 8.524, 17.957], [2.291, 3.159, 15.805], [3.677, 9.007, 17.419], [7.413, 0.829, 23.041], [0.684, 3.885, 17.612], [7.409, 10.075, 21.454], [2.237, 0.971, 19.531], [9.296, 6.124, 19.565], [2.112, 3.593, 19.799], [5.661, 7.236, 23.472], [3.738, 4.941, 19.363], [3.912, 0.827, 23.039], [3.933, 10.401, 19.189], [7.536, 10.259, 19.393], [1.143, 4.722, 15.721], [2.161, 8.666, 21.936], [9.162, 3.419, 21.956], [9.16, 4.793, 23.425], [2.162, 1.979, 23.476], [7.565, 4.906, 19.468], [5.661, 8.666, 21.936], [2.223, 7.586, 18.062], [0.526, 10.303, 19.174], [3.711, 8.855, 15.184], [5.674, 7.899, 17.816], [0.348, 4.746, 19.365], [2.238, 2.337, 17.802], [7.41, 6.086, 23.051], [3.91, 6.086, 23.05], [3.946, 1.199, 17.581], [9.16, 7.235, 23.471], [5.66, 10.04, 23.403], [6.871, 0.099, 12.912], [2.159, 4.793, 23.425], [5.662, 3.418, 21.957], [5.57, 8.883, 19.652], [5.696, 4.107, 19.79], [0.892, 0.829, 17.457], [0.411, 6.085, 23.049], [7.032, 6.464, 18.283], [3.909, 4.826, 21.471], [0.412, 0.829, 23.039], [9.055, 8.796, 19.876], [2.271, 8.933, 19.727], [2.169, 5.292, 13.881], [0.41, 4.827, 21.47], [5.661, 4.794, 23.425], [7.412, 4.828, 21.47], [3.846, 3.814, 17.814], [0.411, 2.304, 21.661], [9.164, 10.038, 23.404], [2.16, 7.235, 23.47], [5.859, 0.896, 19.296], [3.911, 7.549, 21.654], [0.41, 7.549, 21.653], [9.161, 8.665, 21.936], [9.468, 6.022, 16.897], [9.192, 0.746, 19.098], [2.163, 3.418, 21.956], [9.162, 1.978, 23.478], [7.411, 7.549, 21.653], [7.413, 2.304, 21.662], [1.868, 6.104, 19.35], [4.212, 6.636, 18.419], [9.014, 7.569, 18.194], [5.664, 1.978, 23.478], [2.162, 10.04, 23.404], [9.089, 3.621, 19.794], [2.011, 6.335, 16.524], [3.906, 10.074, 21.451], [8.153, 4.095, 16.784], [9.194, 7.337, 15.325], [5.514, 8.139, 15.827], [7.812, 2.33, 14.219], [7.528, 9.008, 17.751], [6.536, 9.931, 10.605], [8.812, 9.591, 12.214], [4.429, 4.4, 15.34], [9.26, 0.716, 16.291], [4.511, 3.75, 10.295], [5.904, 2.524, 17.691], [6.65, 7.816, 13.581]]}, "run_times": ["melt and quench of 2 cells with the learned potential PET-MAD, 64 runs (156 atoms): 1,989 to 6,281 s each on 4 vCPUs (AMD EPYC, Intel Xeon).", "r²SCAN relaxation, 124 runs (156 atoms): 122 to 889 s each on 16 vCPUs (AMD EPYC, Intel Xeon).", "HSE06 single point, 4 runs (156 atoms): 450 to 810 s each on 16 vCPUs (AMD EPYC, Intel Xeon)."]}